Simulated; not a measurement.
{"formula": "HfV2Al4", "space_group": "I4/mmm", "property": "electric field gradients and quadrupole couplings", "method": {"name": "r²SCAN", "program": "dft", "known_error": "In our tests on 74 crystals, none a known magnet or with a U, 83 quadrupole couplings lay typically 10% from the measured ones, but small ones can be far off, and in four salts with nearly degenerate d orbitals Fe's Mössbauer splittings were mostly 1.6 to 3 times too large."}, "notes": ["The gradients are for atoms at rest. Vzz is the tensor's principal value of largest size. A coupling is the size of eQVzz/h, for the isotope's tabulated quadrupole moment Q (Stone, IAEA, INDC(NDS)-0833, 2021).", "Spin–orbit coupling is left out, which can move the gradients at and beside Hf. In our tests it moved some heavy elements' by next to nothing, and Bi's in Bi₂Se₃ by over half.", "The gradients are those of the magnetic state, whose order, uneven filling of the orbitals or slight distortion can give a site a gradient or an asymmetry that the structure's symmetry forbids. Where it makes a site's atoms differ, the largest is given. An NQR line leaves out the hyperfine field of that order, which would split it."], "caution": "Some of these results are doubtful; see the notes after them.", "structure": {"cell": {"a": 6.549, "c": 5.156}, "sites": [["Hf", "2a", 0, 0, 0], ["V", "4d", 0, 0.5, 0.25], ["Al", "8h", 0.3033, 0.3033, 0]], "relaxed_in": "r²SCAN", "starting_structure": "a calculated one, made by putting other elements into a structure from the Materials Project or the Crystallography Open Database and relaxing it with the learned potential PET-OMat"}, "values": {"sites": {"Hf": {"Vzz_1e21_V_per_m2": 7.2, "asymmetry": 0.0, "isotope": "177Hf", "quadrupole_coupling_size_MHz": 587, "highest_NQR_line_MHz": 126}, "V": {"Vzz_1e21_V_per_m2": -5.78, "asymmetry": 0.0, "isotope": "51V", "quadrupole_coupling_size_MHz": 7.27, "highest_NQR_line_MHz": 1.56}, "Al": {"Vzz_1e21_V_per_m2": -2.1, "asymmetry": 0.03, "Vzz_axis": "at right angles to c", "isotope": "27Al", "quadrupole_coupling_size_MHz": 7.43, "highest_NQR_line_MHz": 2.23}}}, "ground_state": {"method": "r²SCAN", "program": "dft", "energy_above_hull_meV_per_atom": 0, "magnetic_order": "antiferromagnetic"}, "notes_on_the_results": {"notes": ["Among the atoms of Al, Vzz lies along 2 different directions.", "By Löwdin's projections, Al's p orbital along the axis of Vzz holds 0.88 electrons, and the two across it 0.78 each on average. These counts move charge from anions to cations, so they compare only between sites with like neighbours, and to about 0.03 electron. In our tests an imbalance of under 0.2 electron followed the gradient poorly.", "At Hf and V, a coarser mesh of k-points may change the gradient by up to a quarter, or by 0.04 × 10²¹ V/m² where it is small.", "The remaining notes are on the crystal's structure and ground state.", "Only some starts reach its moments, and DFT often gives such a metal moments that the real one lacks, so this one's may not be real."]}, "run_times": {"this_property": ["r²SCAN single point with electric field gradients, 2 runs (14 atoms, spin-polarised): 13 s (384 k-points) and 19 s (800 k-points) on 16 vCPUs (AMD EPYC).", "r²SCAN single point (14 atoms, 384 k-points, spin-polarised): 13 s on 16 vCPUs (AMD EPYC).", "Together these used 12 vCPU-minutes."]}}